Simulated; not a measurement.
{"formula": "EuCd2P2", "space_group": "P-3m1", "property": "relaxed structure and ground state", "method": {"name": "RPBE", "program": "dft", "in_general": "The crystal is relaxed with density functional theory in a plane-wave PAW code, using RPBE, a GGA functional, with spin. DFT starts from a learned potential's guess (PET-MAD or PET-OMat) where that lies near the starting structure, and from the starting structure too where the guess goes far. A few collinear magnetic orders are tried wherever a moment survives, and the relaxation keeps the starting symmetry unless such an order lowers it. All this is at 0 K, for perfectly ordered crystals, without zero-point energy, spin–orbit coupling, a Hubbard U or long-range dispersion forces."}, "notes": ["Eu's 4f electrons are in the valence. Functionals often place such levels poorly, and we haven't tested RPBE on them."], "caution": "Some of these results are doubtful; see the notes after them.", "structure": {"cell": {"a": 4.41, "c": 7.222}, "sites": [["Eu", "1a", 0, 0, 0], ["Cd", "2d", "1/3", "2/3", 0.361], ["P", "2d", "1/3", "2/3", 0.7543]], "relaxed_in": "RPBE", "starting_structure": "a calculated one from the Materials Project", "before_relaxation": {"space_group": "P-3m1", "cell": {"a": 4.34, "c": 7.133}, "sites": [["Eu", "1a", 0, 0, 0], ["Cd", "2d", "1/3", "2/3", 0.3616], ["P", "2d", "1/3", "2/3", 0.753]]}}, "values": {"volume_Å3_per_atom": 24.33, "density_g_per_cm3": 5.99, "formation_energy_eV_per_atom": -0.607, "band_gap_eV": 0.0, "magnetic_order": "ferromagnetic", "net_spin_moment_μB_per_formula_unit": 6.98, "largest_atomic_spin_moment_μB": 6.8}, "notes_on_the_results": {"notes": ["Relaxed EuCd₂P₂: space group P-3m1, 5 atoms in the primitive cell, 24.33 Å³ per atom, 5.99 g/cm³", "Neighbours: Eu has 6 P at 3.10 Å and 6 Cd at 3.64 Å [EuP₆ octahedron]. Cd has 4 P (3 at 2.68 and 1 at 2.84 Å), 3 Cd at 3.24 Å and 3 Eu at 3.64 Å [CdP₄ tetrahedron]. P has 4 Cd (3 at 2.68 and 1 at 2.84 Å) and 3 Eu at 3.10 Å.", "Formation energy: −0.607 eV per atom, from hcp Eu (space group P6_3/mmc, ferromagnetic in RPBE; RPBE puts this form 24 meV per atom lower than bcc Eu), hcp Cd (space group P6_3/mmc) and black P (space group Cmce; measured enthalpies usually start from red P or else from white P, which lies higher).", "Magnetism: undecided, since the lowest states are too close to rank with confidence. One has opposed spins and no net moment, and the results here are for another, which is ferromagnetic, with a net moment of 6.98 μB per formula unit (μ₀M = 0.669 T). The moments within atomic spheres, whose radii are about 0.4 of each atom's shortest bond and so grow with it, are Eu 6.80 μB.", "This is the lowest state found from five collinear starts. On the structure relaxed from parallel spins, rougher runs with fewer k-points give the states these energies in meV per Eu, by the share of Eu–Eu pairs that are opposed: parallel, 0; none at 4.41 Å and all at 7.22 Å, +2.0; 2/3 at 4.41 Å and all at 7.22 Å, +11.6; 2/3 at 4.41 Å and half at 7.22 Å, +11.8. With the full k-points, and relaxed only where that promised a gain, the best other state lies 2.0 meV per Eu higher. The list leaves out further states, from +12.1 up.", "Band gap (RPBE): none, as the valence and conduction bands overlap, by at least 0.20 eV. The density of states at the Fermi level, averaged over about 0.1 eV, is 0.07 per eV per atom. Its spin polarisation is 69%, in favour of the majority spin. It isn't a half-metal: the minority spin has a gap of 0.92 eV, but the Fermi level lies 0.19 eV above it."]}, "run_times": {"this_calculation": ["RPBE single point, 9 runs (spin-polarised): from 4 s (5 atoms, 320 k-points, light settings) to 17 s (10 atoms, 484 k-points) on 4 vCPUs (AMD EPYC), summing to 78 s.", "RPBE single point, 2 runs (spin-polarised, light settings): 7 s (10 atoms, 256 k-points) and 10 s (20 atoms, 128 k-points) on 16 vCPUs (AMD EPYC).", "RPBE relaxation (5 atoms, 450 k-points, spin-polarised, 5 steps): 16 s on 4 vCPUs (AMD EPYC).", "RPBE single point with band energies, 2 runs (5 atoms, 968 k-points, spin-polarised): 10 s (bands at 738 k-points) and 22 s (bands at 237 k-points) on 16 vCPUs.", "RPBE single point with band energies (5 atoms, 968 k-points, bands at 4 k-points, spin-polarised): 11 s on 4 vCPUs (AMD EPYC).", "Together these used 20 vCPU-minutes."]}}